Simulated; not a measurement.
{"material": "amorphous SiO₂/largely crystalline HfO₂ with an oxide layer of 75% Mg and 25% V", "family": "dipole layers between amorphous silica and largely crystalline hafnia", "design": {"dopant": "V", "codopant": "Mg", "share": 75}, "added_cations_1e14_per_cm2": {"Mg": 5.44, "V": 1.81}, "method": "Learned potentials made this structure. NEP89 quenched the two films, and PET-MAD relaxed them, and then, with every mass set to 25 u, melted the middle of the stack at 5000 K, held it at 3200 K for 4.5 ps, cooled it to 1400 K in 9 ps and then to 100 K, and relaxed it. r²SCAN at 500 eV (PAW, Γ point, dipole correction) then relaxed it for up to 12 steps, towards 0.12 eV/Å. Atoms tagged 0 stayed where the potentials put them, and those tagged 2 moved as one body. The undoped stacks' and crystalline oxides' values were calculated beforehand in the DFT code, with the same PAW files. A threshold shift is the vacuum step of a blank, which is the same stack with a layer of HfO₂, less this stack's.", "check_against_measurements": "This method missed its check: for six elements, differences between mean shifts were 0.32 V off, where 0.25 was allowed and predicting no change gives 0.44. That supports a large change's direction, and not its size. The other quantities are unchecked. No measured shift was compared for V.", "limits": "There is no silicon channel, gate metal or fixed charge, and the layer was put at the interface by hand. The potentials have no explicit long-range electrostatics. PET-MAD's energies favour large dipoles more than r²SCAN's do, so it probably exaggerates differences between layers. The slab's free faces can set its gap. The melt's height is fixed by an assumed volume for each oxide, which the added thickness mostly repeats.", "note": "This is one small glass. Its step scatters from glass to glass by 0.6 to 1.2 V, depending on the layer, so only the mean of many is a prediction. A state's shares are as the DFT code divides it among the atoms, and another division would give other shares.", "zero_of_the_shifts": "The blank only adds HfO₂ to HfO₂, which should shift nothing, yet its vacuum step lies 0.26 ± 0.05 V from that of the stack with no layer, for an unknown cause. So the zero of these shifts is unsure by about that much, and those from the blank were mostly more negative than the measured ones.", "threshold_shift_of_all_cells_V": {"mean": -0.298, "standard_error": 0.081, "cells": 127, "mean_from_the_stack_with_no_layer": -0.029}, "r2SCAN": {"vacuum_step_hafnia_less_silica_eV": -1.113, "slab_gap_eV": 1.611, "highest_filled_state_shares": {"Si": 0.02, "O": 0.95, "Hf": 0.01, "Mg": 0.01, "V": 0.0}, "lowest_empty_state_shares": {"Si": 0.01, "O": 0.23, "Hf": 0.01, "Mg": 0.0, "V": 0.74}, "threshold_shift_V": -0.395, "largest_force_left_eV_per_angstrom": 0.323, "dopants": {"Mg": {"effective_coordination_number": 4.16, "oxygen_bond_angstrom": 2.02, "share_of_its_oxygens_on_Si": 0.6, "share_of_its_oxygens_on_Hf": 0.35}, "V": {"effective_coordination_number": 3.93, "oxygen_bond_angstrom": 1.744, "share_of_its_oxygens_on_Si": 0.22, "share_of_its_oxygens_on_Hf": 0.44}}, "Si_O_Si_bridges": 41, "oxygens_on_one_Si": 14, "O_O_bonds": 0}, "structure_from_the_learned_potentials": {"cell_angstrom": [10.5, 10.5, 29.0], "elements": "Si O O O O O O Si O Si O O Si O Si Si O O O O O O O Si O Si Si Si O Si O O Si O Si O O O Si Si O O O O O O Si Si O O O O O O Si Si O O O O O Si Si O O O O Si O Si O Si O Hf Hf O Hf Hf Hf O O Hf Hf O O Hf Hf O Hf O O O O O O O Hf O Hf Hf O O O Hf O O O O O O Hf O O Hf O O O Hf O O O Hf O O O Hf O Hf O O O O O O O Hf Hf O Hf Hf O O O O Mg O O O Mg O V Mg Mg O O O Mg O O V Mg O O", "tags": "0001010101010001011001101010100111000001011010011110001100101100101111101222212122212212112121222111122122112211111112222221122111212121122121111111111111111111111", "positions_angstrom": [[4.192, 7.309, 6.519], [10.113, 2.678, 7.195], [5.676, 0.878, 5.397], [3.993, 4.776, 12.683], [7.445, 2.252, 6.902], [3.006, 7.479, 12.424], [2.158, 2.069, 6.674], [6.233, 9.434, 11.299], [2.629, 6.923, 6.292], [0.461, 0.514, 11.801], [1.363, 6.406, 8.62], [2.315, 5.448, 10.843], [7.486, 5.762, 8.853], [6.693, 7.176, 8.74], [5.198, 10.013, 6.216], [8.417, 0.292, 10.035], [8.448, 8.192, 6.652], [7.397, 5.57, 10.465], [8.658, 6.226, 12.51], [10.499, 6.681, 6.252], [5.989, 3.708, 5.529], [3.393, 2.796, 10.981], [0.777, 7.547, 10.943], [3.377, 1.341, 7.469], [1.587, 9.801, 11.935], [1.363, 6.176, 6.992], [0.05, 8.84, 15.128], [5.959, 2.256, 6.279], [5.401, 9.939, 12.627], [1.162, 3.162, 7.355], [6.44, 9.789, 7.237], [5.954, 6.462, 12.687], [0.999, 6.109, 10.182], [9.606, 0.019, 11.08], [8.837, 1.728, 7.5], [5.156, 6.067, 6.16], [8.263, 9.516, 9.056], [6.666, 4.734, 7.899], [5.213, 7.354, 9.357], [9.886, 5.055, 12.232], [4.788, 8.552, 5.613], [2.505, 2.703, 13.557], [4.632, 6.275, 10.41], [4.737, 2.256, 7.379], [7.009, 0.296, 10.843], [1.644, 3.34, 8.911], [6.424, 5.077, 6.305], [8.14, 4.973, 16.04], [8.916, 8.591, 15.148], [9.398, 3.71, 12.931], [5.7, 9.793, 15.053], [8.926, 6.031, 8.17], [8.643, 1.626, 9.107], [3.774, 10.405, 6.885], [3.678, 3.111, 12.557], [7.246, 6.61, 11.766], [4.245, 7.67, 8.117], [7.83, 5.786, 5.805], [5.22, 8.774, 10.216], [1.404, 4.589, 6.669], [7.614, 1.343, 19.125], [1.424, 8.194, 12.273], [8.938, 6.659, 6.659], [8.978, 0.225, 6.887], [0.145, 1.105, 13.261], [2.813, 1.052, 8.966], [10.244, 5.153, 10.611], [2.254, 2.232, 9.957], [1.064, 1.656, 10.844], [3.577, 6.03, 11.642], [7.348, 8.237, 11.52], [8.029, 9.513, 7.445], [7.896, 6.571, 19.724], [9.687, 1.468, 23.176], [4.44, 9.302, 22.075], [0.941, 7.863, 23.6], [6.188, 1.466, 23.177], [8.112, 2.951, 17.985], [9.687, 6.718, 23.175], [4.434, 9.581, 20.019], [2.689, 8.185, 21.783], [7.937, 9.304, 22.078], [2.689, 6.714, 23.172], [6.027, 3.464, 18.159], [0.935, 5.422, 23.542], [0.938, 4.051, 22.074], [9.587, 5.516, 19.461], [7.933, 5.424, 23.549], [2.74, 0.198, 19.474], [1.048, 9.481, 19.91], [7.94, 2.617, 23.602], [7.932, 9.512, 19.967], [6.189, 2.937, 21.787], [1.166, 1.421, 19.126], [7.94, 7.866, 23.603], [4.438, 7.863, 23.601], [7.937, 4.054, 22.077], [0.91, 4.322, 20.05], [9.58, 0.194, 19.303], [4.244, 10.426, 16.543], [7.786, 5.232, 17.634], [2.689, 2.934, 21.782], [4.436, 2.614, 23.601], [6.231, 10.407, 19.397], [7.934, 0.175, 23.551], [9.676, 0.215, 21.592], [0.435, 2.712, 15.501], [2.061, 5.412, 15.611], [0.941, 2.613, 23.6], [2.684, 0.21, 21.59], [2.524, 5.324, 19.417], [9.603, 5.45, 15.572], [4.451, 4.83, 19.868], [0.85, 2.644, 17.544], [9.794, 9.258, 18.006], [2.732, 9.569, 17.757], [0.818, 7.852, 16.155], [0.939, 9.301, 22.074], [9.687, 8.189, 21.787], [6.184, 0.214, 21.591], [0.935, 0.172, 23.544], [4.438, 4.052, 22.074], [2.685, 5.46, 21.59], [4.382, 1.172, 18.418], [2.649, 1.678, 16.536], [6.189, 6.715, 23.176], [6.182, 5.463, 21.589], [6.468, 5.23, 19.4], [6.022, 9.668, 17.531], [0.744, 6.658, 19.069], [4.439, 0.172, 23.546], [4.173, 7.172, 15.114], [6.19, 8.188, 21.788], [9.587, 1.522, 17.693], [9.676, 5.464, 21.59], [1.701, 1.195, 14.717], [4.342, 2.96, 17.215], [9.688, 2.939, 21.787], [2.689, 1.465, 23.174], [1.047, 8.349, 18.036], [4.438, 5.421, 23.545], [7.344, 1.208, 14.024], [9.938, 4.013, 18.059], [7.986, 3.994, 19.928], [8.888, 6.797, 14.35], [3.112, 6.633, 17.851], [4.57, 4.716, 16.055], [0.517, 8.28, 13.628], [5.45, 5.645, 14.334], [0.439, 10.339, 15.501], [5.757, 0.9, 14.042], [0.6, 4.556, 14.645], [7.322, 9.223, 16.097], [3.203, 10.232, 14.749], [7.18, 5.908, 15.136], [5.152, 1.652, 15.718], [9.194, 2.323, 14.252], [0.608, 5.648, 13.071], [8.025, 3.32, 15.92], [3.413, 6.062, 16.209], [4.255, 8.743, 13.809], [2.632, 3.818, 18.024], [5.002, 2.231, 13.069]]}, "structure_after_r2SCAN": {"cell_angstrom": [10.5, 10.5, 29.0], "elements": "Si O O O O O O Si O Si O O Si O Si Si O O O O O O O Si O Si Si Si O Si O O Si O Si O O O Si Si O O O O O O Si Si O O O O O O Si Si O O O O O Si Si O O O O Si O Si O Si O Hf Hf O Hf Hf Hf O O Hf Hf O O Hf Hf O Hf O O O O O O O Hf O Hf Hf O O O Hf O O O O O O Hf O O Hf O O O Hf O O O Hf O O O Hf O Hf O O O O O O O Hf Hf O Hf Hf O O O O Mg O O O Mg O V Mg Mg O O O Mg O O V Mg O O", "tags": "0001010101010001011001101010100111000001011010011110001100101100101111101222212122212212112121222111122122112211111112222221122111212121122121111111111111111111111", "positions_angstrom": [[4.192, 7.309, 6.519], [10.113, 2.678, 7.195], [5.676, 0.878, 5.397], [4.176, 4.64, 12.576], [7.445, 2.252, 6.902], [3.137, 7.33, 12.352], [2.158, 2.069, 6.674], [6.35, 9.376, 11.214], [2.629, 6.923, 6.292], [0.538, 0.44, 11.774], [1.363, 6.406, 8.62], [2.362, 5.311, 10.817], [7.486, 5.762, 8.853], [6.693, 7.176, 8.74], [5.198, 10.013, 6.216], [8.468, 0.293, 10.027], [8.448, 8.192, 6.652], [7.415, 5.546, 10.454], [8.783, 6.08, 12.417], [10.499, 6.681, 6.252], [5.989, 3.708, 5.529], [3.48, 2.729, 10.925], [0.863, 7.406, 10.948], [3.377, 1.341, 7.469], [1.652, 9.704, 11.915], [1.363, 6.176, 6.992], [0.359, 8.512, 15.116], [5.959, 2.256, 6.279], [5.481, 9.808, 12.522], [1.162, 3.162, 7.355], [6.44, 9.789, 7.237], [6.076, 6.536, 12.7], [1.043, 5.988, 10.154], [9.676, -0.021, 11.044], [8.837, 1.728, 7.5], [5.156, 6.067, 6.16], [8.263, 9.516, 9.056], [6.666, 4.734, 7.899], [5.213, 7.354, 9.357], [9.793, 4.725, 12.035], [4.788, 8.552, 5.613], [2.644, 2.609, 13.509], [4.682, 6.211, 10.362], [4.737, 2.256, 7.379], [7.065, 0.283, 10.83], [1.644, 3.34, 8.911], [6.424, 5.077, 6.305], [8.542, 4.576, 15.844], [9.271, 8.143, 15.11], [9.11, 3.365, 12.456], [6.037, 9.446, 14.839], [8.926, 6.031, 8.17], [8.643, 1.626, 9.107], [3.774, 10.405, 6.885], [3.834, 2.972, 12.497], [7.38, 6.593, 11.757], [4.245, 7.67, 8.117], [7.83, 5.786, 5.805], [5.26, 8.758, 10.194], [1.404, 4.589, 6.669], [8.061, 0.8, 18.855], [1.593, 8.09, 12.202], [8.938, 6.659, 6.659], [8.978, 0.225, 6.887], [0.288, 1.0, 13.254], [2.813, 1.052, 8.966], [10.284, 5.014, 10.477], [2.282, 2.23, 9.948], [1.13, 1.618, 10.857], [3.654, 5.879, 11.576], [7.483, 8.202, 11.431], [8.029, 9.513, 7.445], [8.377, 6.064, 19.538], [10.206, 0.882, 22.965], [4.958, 8.715, 21.864], [1.459, 7.276, 23.388], [6.707, 0.88, 22.966], [8.569, 2.461, 17.766], [10.206, 6.131, 22.964], [4.931, 9.029, 19.81], [3.208, 7.599, 21.572], [8.456, 8.718, 21.867], [3.207, 6.128, 22.961], [6.496, 2.944, 17.978], [1.454, 4.836, 23.331], [1.457, 3.465, 21.862], [10.044, 5.031, 19.299], [8.452, 4.838, 23.337], [3.249, -0.314, 19.296], [1.614, 8.902, 19.728], [8.458, 2.03, 23.391], [8.432, 8.972, 19.749], [6.707, 2.351, 21.576], [1.659, 0.9, 19.042], [8.458, 7.279, 23.392], [4.956, 7.276, 23.39], [8.455, 3.468, 21.865], [1.446, 3.713, 19.802], [10.058, -0.311, 19.111], [4.622, 10.013, 16.358], [8.133, 4.75, 17.427], [3.207, 2.348, 21.57], [4.955, 2.027, 23.39], [6.726, 9.841, 19.17], [8.452, -0.411, 23.34], [10.195, -0.371, 21.38], [0.912, 2.389, 15.544], [2.512, 5.19, 15.308], [1.459, 2.027, 23.389], [3.202, -0.376, 21.379], [2.989, 4.862, 19.248], [10.038, 5.024, 15.488], [4.932, 4.323, 19.627], [1.324, 2.249, 17.555], [10.368, 8.791, 17.835], [3.2, 9.095, 17.554], [1.237, 7.484, 15.995], [1.457, 8.715, 21.863], [10.206, 7.603, 21.576], [6.702, -0.372, 21.38], [1.454, -0.414, 23.332], [4.957, 3.466, 21.863], [3.204, 4.874, 21.378], [4.827, 0.707, 18.247], [3.067, 1.242, 16.435], [6.707, 6.128, 22.964], [6.701, 4.877, 21.378], [6.942, 4.712, 19.193], [6.394, 9.136, 17.318], [1.215, 6.143, 18.971], [4.957, -0.415, 23.335], [4.625, 6.866, 15.094], [6.708, 7.601, 21.576], [10.1, 1.084, 17.59], [10.194, 4.878, 21.379], [2.012, 0.914, 14.646], [4.788, 2.535, 17.077], [10.206, 2.352, 21.576], [3.207, 0.879, 22.963], [1.598, 7.817, 17.901], [4.956, 4.834, 23.334], [7.499, 0.949, 13.704], [10.334, 3.59, 17.879], [8.47, 3.471, 19.717], [9.714, 6.39, 14.128], [3.48, 6.257, 17.712], [4.975, 4.332, 15.894], [0.729, 7.925, 13.563], [5.844, 5.345, 14.205], [0.786, 10.016, 15.341], [5.929, 0.641, 13.854], [1.1, 4.109, 14.567], [7.537, 8.59, 15.815], [3.556, 9.947, 14.57], [7.581, 5.486, 14.94], [5.526, 1.3, 15.566], [9.227, 2.111, 13.932], [0.509, 5.124, 13.019], [8.454, 2.903, 15.697], [3.844, 5.687, 16.075], [4.642, 8.364, 13.674], [3.093, 3.472, 17.768], [5.123, 2.056, 12.98]]}, "run_times": ["melt and quench of 2 cells with the learned potential PET-MAD, 64 runs (163 atoms): 3,228 to 6,364 s each on 4 vCPUs (AMD EPYC, Intel Xeon).", "r²SCAN relaxation, 128 runs (163 atoms): 107 to 753 s each on 16 vCPUs (AMD EPYC, Intel Xeon).", "HSE06 single point, 4 runs (163 atoms): 547 to 902 s each on 16 vCPUs (AMD EPYC, Intel Xeon)."]}